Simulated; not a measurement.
{"formula": "EuAuSb", "space_group": "P6_3/mmc", "property": "band gap", "method": {"name": "HSE06, without phonons or spin–orbit coupling", "program": "dft", "known_error": "In our tests HSE06 closed several narrow gaps, of up to 0.3 eV, and an optical one of 0.75 eV. A zero can also be false where the real crystal has a lower symmetry."}, "notes": ["The run keeps the crystal's symmetry, so it could miss a gap that needs orbitals or charges to order.", "The remaining notes are on the crystal's structure and ground state.", "r²SCAN can make the volume of a compound of divalent Eu 5% too small."], "caution": "The crystal's structure or ground state is in some doubt; see the notes after the results.", "values": {"band_gap_eV": 0.0}, "measured": ["Measured: band gap 0 eV (metallic, no gap)."], "structure": {"cell": {"a": 4.681, "c": 8.296}, "sites": [["Eu", "2a", 0, 0, 0], ["Au", "2c", "1/3", "2/3", 0.25], ["Sb", "2d", "1/3", "2/3", 0.75]], "relaxed_in": "r²SCAN+rVV10", "starting_structure": "a measured one from the Crystallography Open Database"}, "ground_state": {"method": "r²SCAN+rVV10", "program": "dft", "energy_above_hull_meV_per_atom": 0, "band_gap_eV": 0.0, "band_gap_with_spin_orbit_eV": 0.0, "magnetic_order": "ferromagnetic"}, "notes_on_the_results": {"notes": ["The valence and conduction bands overlap, by at least 0.24 eV.", "Neither spin has a gap at the Fermi level in HSE06.", "The remaining notes are on the crystal's structure and ground state.", "r²SCAN puts europium's filled 4f states too high, which often closes a gap, and then makes its magnetic order unreliable. In that functional the crystal's electrons nearly fill whole bands, so the real one may well be a semiconductor.", "Spin–orbit coupling takes the ground state's density of states at the Fermi level from 0.14 to 0.23 per eV per atom.", "r²SCAN+rVV10 can choose the wrong magnetic order in a metal."]}, "run_times": {"this_property": ["HSE06 single point with band energies, 2 runs (6 atoms, 144 k-points, bands at 3 k-points, spin-polarised): 73 s to 2.5 min each on 16 vCPUs.", "PBEsol+U single point, 2 runs (6 atoms, 18 k-points, spin-polarised): 7 s each on 4 vCPUs (AMD EPYC).", "PBEsol+U search for the lowest filling of the orbitals (6 atoms, 18 k-points, spin-polarised, light settings): 7 s on 4 vCPUs (AMD EPYC).", "Together these used 61 vCPU-minutes."]}}